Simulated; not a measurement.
{"formula": "Ti5Sn3", "space_group": "P6_3/mcm", "property": "surface energy and work function", "of": {"face": "(1 0 -1 0)", "termination": "Sn, with Ti at 0.40 Å beneath it as cut"}, "method": {"name": "r²SCAN on a slab", "program": "dft", "known_error": "In our r²SCAN tests, work functions were 0.2 eV too low on average and up to 0.7 (37 faces of 16 crystals), and five elements' mean surface energies within 21% of measurement; compounds' are untested."}, "notes": ["The surface stress is rough: in our test on one face of a metal, it went from 0.8 to 1.9 N/m with the mesh and the thickness.", "The cut breaks 27.5 Ti–Sn (2.83 to 2.93 Å), 18.3 Ti–Ti (3.39 Å) and 9.2 Sn–Sn (3.23 Å) bonds per nm², for the two new faces together.", "The slab is bare and stoichiometric. A learned potential (PET-OMat) chose its cut and starting positions, from which r²SCAN relaxed it. A reconstruction may have been missed, and no other thickness was tried.", "The values leave out spin–orbit coupling."], "structure": {"cell": {"a": 8.04, "c": 5.425}, "sites": [["Ti", "4d", "1/3", "2/3", 0], ["Ti", "6g", 0.2441, 0, 0.25], ["Sn", "6g", 0.6087, 0, 0.25]], "relaxed_in": "r²SCAN", "starting_structure": "a measured one from the Crystallography Open Database", "slab": {"atoms": 32, "thickness_A": 13.9, "surface_cell": {"a": 5.42, "b": 8.04, "gamma": 90.0}}}, "values": {"surface_energy_J_per_m2": 1.61, "work_function_eV": 4.45, "tensile_surface_stress_averaged_over_directions_N_per_m": 3.3, "outer_atoms_move_out_from_slab_middle_A": {"Sn": 0.1}}, "ground_state": {"method": "r²SCAN", "program": "dft", "energy_above_hull_meV_per_atom": 0, "magnetic_order": "none"}, "run_times": {"this_property": ["The learned potential PET-OMat, first guess at the structure, which DFT may not use (16 atoms): 12 s on 4 vCPUs (AMD EPYC).", "The learned potential PET-OMat, screening and relaxations of candidate slabs, 3 runs (at most 112 atoms): from 56 s (1 face) to 4.5 min (11 faces) on 16 vCPUs (AMD EPYC), summing to 6.8 min.", "r²SCAN relaxation in a fixed cell, 4 runs (cell with vacuum): from 20 s (32 atoms, 25 k-points, 5 steps) to 4.1 min (80 atoms, 15 k-points, 7 steps) on 16 vCPUs, summing to 5.8 min.", "r²SCAN single point, 7 runs: from 19 s (16 atoms, 588 k-points) to 2.1 min (16 atoms, 728 k-points) on 16 vCPUs, summing to 6.8 min.", "Together these used 5.2 vCPU-hours.", "These runs were for 4 cuts of its faces together."]}}